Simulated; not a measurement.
{"material": "amorphous Y₀.₇Al₀.₃O₁.₀₉N₀.₂₇ on GaSb", "family": "amorphous insulators on silicon, germanium and other cubic channels", "design": {"channel": "GaSb", "host": "Y", "guest": "Al", "share": 0.3, "nitrogen": 0.2}, "what": "one periodic stack of amorphous Y₀.₇Al₀.₃O₁.₀₉N₀.₂₇ and GaSb(001), with two interfaces", "formula": "Al21Ga48Y48N21O84Sb40", "method": "A stack is periodic, with two abrupt interfaces on GaSb(001), and has no native oxide, interlayer, hydrogen or fixed charge. Both of the channel's faces end in Ga. The insulator has just enough extra anions to take the electrons of the faces' cut bonds. The insulator was melted and quenched between the faces by the learned potential PET-MAD, with every mass set to 25 u, under restraints that keep the channel whole, its back bonds free of anions, the anions apart and the film unpolarised. Then r²SCAN relaxed it for up to about eight steps at one k-point, with the channel's inner planes held, and lined up the two sides by the potentials at their atoms. The insulator's edges are medians over 6 cells of the glass alone, which PET-MAD quenched and r²SCAN relaxed. They are from PBE0 with 1/ε∞ of exact exchange, in one snapshot of PET-MAD's zero-point and 300 K vibrations. The channel's edges are HSE06's at r²SCAN's lattice, with the valence edge raised as spin–orbit coupling raises r²SCAN's. The code is our DFT code, but for the channel's lattice and spin–orbit shift and the glass's ε∞, which are VASP's.", "check_against_measurements": {"summary": "This method failed its check, against internal photoemission from one group on 12 channels and photoemission from seven groups on silicon. Between channels, a change in the insulator's conduction edge over the channel's valence edge was 0.68 eV off (root mean square), where 0.5 was allowed and predicting no change gives 0.70. A change of insulator was 0.69 eV off for electrons, against 0.64, and 0.87 for holes, against 0.92. Without silica, both were about twice as far off as predicting no change. Against internal photoemission, the conduction edges of insulators other than silica lay 0.5 eV too low on silicon, on average, and 0.5 eV too high on germanium. Barriers for holes were 0.7 eV too high on average, and Al₂O₃'s and HfO₂'s on silicon 0.9 to 2.3 eV too high. Nine of the alloy channels weren't compared, SiGe among them. The channel's gap, which the barrier for electrons subtracts, is unchecked, as are the density, the permittivity and the bonds.", "properties": {}}, "caveats": ["The potential feels no long-range field, and it sets where the ions near the interface end up, and so the interface's dipole. Melting eight pairs again in r²SCAN moved their mean barriers by up to 0.7 eV, and the standard errors leave that out.", "A stack has a gap if r²SCAN gives it over 0.3 eV at its one k-point. The others are averaged in, and the mean is unsound if they are the majority.", "By our own rule, a cell is partly crystallised if its cations' strongest Bragg peak is over half a perfect crystal's. Glassy ones have 0.15 to 0.4 of it, and some lie between.", "The hybrid's gaps of these glasses can miss those of real films by about 2 eV either way. Silica's is 9.9 eV against a measured 8.9 (Afanas'ev and Stesmans, 2000)."], "this_stack": {"electron_barrier_ev": 2.108, "hole_barrier_ev": 1.834, "r2scan_gap_at_one_k_point_ev": 0.953}, "mean_of_all_stacks": {"electron_barrier_ev": 1.93, "hole_barrier_ev": 2.015, "percent_with_a_gap": 100.0}, "partly_crystallised": false, "strongest_bragg_peak_of_the_cations": 0.167, "mean_atom_of_the_channel_faces": {"bonds_to_insulator_anions": 1.875, "bonds_to_insulator_cations": 0.0, "bonds_along_the_face": 0.0, "share_with_under_four_bonds": 0.188}, "largest_force_left_ev_angstrom": 0.119, "quench_ps": 13.8, "structure_from_learned_potential": {"lattice_angstrom": [[12.272, 0.0, 0.0], [0.0, 12.272, 0.0], [0.0, 0.0, 33.96]], "sites_fractional": [["Ga", 0.0164, 0.9949, 0.4571], ["Ga", 0.3024, 0.3208, 0.4605], ["Ga", 0.0224, 0.5859, 0.4496], ["Ga", 0.2473, 0.7681, 0.4498], ["Ga", 0.4429, 0.9793, 0.456], ["Ga", 0.7579, 0.2433, 0.4504], ["Ga", 0.5138, 0.4947, 0.4493], ["Ga", 0.7023, 0.6941, 0.4588], ["Sb", 0.127, 0.4024, 0.4151], ["Sb", 0.3634, 0.1404, 0.4094], ["Sb", 0.1212, 0.8806, 0.4034], ["Sb", 0.3765, 0.6282, 0.4098], ["Sb", 0.6343, 0.3694, 0.4042], ["Sb", 0.8855, 0.1179, 0.4083], ["Sb", 0.6083, 0.8719, 0.4153], ["Sb", 0.8583, 0.6405, 0.4047], ["Ga", 0.0073, 0.2585, 0.3639], ["Ga", 0.2539, 0.0086, 0.3616], ["Ga", 0.9969, 0.7525, 0.3599], ["Ga", 0.2528, 0.5062, 0.3628], ["Ga", 0.4994, 0.2455, 0.3621], ["Ga", 0.7456, 0.9959, 0.364], ["Ga", 0.496, 0.7485, 0.3625], ["Ga", 0.7527, 0.4984, 0.3601], ["Sb", 0.125, 0.125, 0.3162], ["Sb", 0.375, 0.375, 0.3162], ["Sb", 0.125, 0.625, 0.3162], ["Sb", 0.375, 0.875, 0.3162], ["Sb", 0.625, 0.125, 0.3162], ["Sb", 0.875, 0.375, 0.3162], ["Sb", 0.625, 0.625, 0.3162], ["Sb", 0.875, 0.875, 0.3162], ["Ga", 0.0, 0.0, 0.271], ["Ga", 0.25, 0.25, 0.271], ["Ga", 0.0, 0.5, 0.271], ["Ga", 0.25, 0.75, 0.271], ["Ga", 0.5, 0.0, 0.271], ["Ga", 0.75, 0.25, 0.271], ["Ga", 0.5, 0.5, 0.271], ["Ga", 0.75, 0.75, 0.271], ["Sb", 0.125, 0.375, 0.2259], ["Sb", 0.375, 0.125, 0.2259], ["Sb", 0.125, 0.875, 0.2259], ["Sb", 0.375, 0.625, 0.2259], ["Sb", 0.625, 0.375, 0.2259], ["Sb", 0.875, 0.125, 0.2259], ["Sb", 0.625, 0.875, 0.2259], ["Sb", 0.875, 0.625, 0.2259], ["Ga", 0.0, 0.25, 0.1807], ["Ga", 0.25, 0.0, 0.1807], ["Ga", 0.0, 0.75, 0.1807], ["Ga", 0.25, 0.5, 0.1807], ["Ga", 0.5, 0.25, 0.1807], ["Ga", 0.75, 0.0, 0.1807], ["Ga", 0.5, 0.75, 0.1807], ["Ga", 0.75, 0.5, 0.1807], ["Sb", 0.125, 0.125, 0.1355], ["Sb", 0.375, 0.375, 0.1355], ["Sb", 0.125, 0.625, 0.1355], ["Sb", 0.375, 0.875, 0.1355], ["Sb", 0.625, 0.125, 0.1355], ["Sb", 0.875, 0.375, 0.1355], ["Sb", 0.625, 0.625, 0.1355], ["Sb", 0.875, 0.875, 0.1355], ["Ga", 0.0045, 0.9979, 0.0875], ["Ga", 0.2552, 0.245, 0.0914], ["Ga", 0.9942, 0.5018, 0.0896], ["Ga", 0.2483, 0.7547, 0.087], ["Ga", 0.506, 0.9933, 0.0906], ["Ga", 0.7594, 0.2454, 0.0918], ["Ga", 0.4893, 0.5089, 0.0906], ["Ga", 0.7468, 0.7503, 0.0873], ["Sb", 0.1247, 0.3674, 0.0476], ["Sb", 0.3851, 0.1195, 0.0465], ["Sb", 0.1378, 0.8898, 0.038], ["Sb", 0.3859, 0.6414, 0.041], ["Sb", 0.623, 0.371, 0.0532], ["Sb", 0.8811, 0.1293, 0.0417], ["Sb", 0.6231, 0.8785, 0.0393], ["Sb", 0.8684, 0.6217, 0.0398], ["Ga", 0.0252, 0.2363, 0.9961], ["Ga", 0.3098, 0.995, 0.9883], ["Ga", 0.0234, 0.7375, 0.001], ["Ga", 0.2238, 0.528, 0.0111], ["Ga", 0.5438, 0.2207, 0.0065], ["Ga", 0.7348, 0.0247, 0.9973], ["Ga", 0.5008, 0.8185, 0.9752], ["Ga", 0.7293, 0.4838, 0.0028], ["O", 0.5722, 0.2741, 0.8937], ["N", 0.4302, 0.3907, 0.4778], ["Y", 0.2778, 0.8072, 0.6783], ["O", 0.9281, 0.9381, 0.4983], ["Al", 0.2578, 0.0255, 0.7459], ["O", 0.1423, 0.9251, 0.9015], ["O", 0.942, 0.4916, 0.9209], ["Al", 0.248, 0.2739, 0.5522], ["Y", 0.7947, 0.816, 0.8207], ["Y", 0.7912, 0.8965, 0.6064], ["O", 0.0909, 0.7999, 0.6694], ["O", 0.2218, 0.9694, 0.6455], ["O", 0.1297, 0.6829, 0.4746], ["Y", 0.9806, 0.4586, 0.6698], ["Y", 0.5375, 0.0146, 0.5675], ["O", 0.4612, 0.0584, 0.5049], ["Y", 0.7734, 0.1759, 0.5425], ["Y", 0.396, 0.246, 0.7568], ["O", 0.3417, 0.0584, 0.8726], ["Al", 0.2922, 0.1187, 0.8278], ["O", 0.6953, 0.0688, 0.7768], ["Y", 0.0854, 0.6005, 0.9275], ["Y", 0.761, 0.0883, 0.9073], ["O", 0.5989, 0.393, 0.5359], ["N", 0.1033, 0.6026, 0.8594], ["O", 0.0743, 0.7721, 0.7941], ["Al", 0.715, 0.4356, 0.7021], ["Y", 0.6534, 0.607, 0.9107], ["O", 0.7715, 0.4487, 0.8726], ["Y", 0.8779, 0.1854, 0.6505], ["Y", 0.8821, 0.5816, 0.7594], ["O", 0.6366, 0.1322, 0.9772], ["O", 0.4164, 0.6797, 0.7654], ["Y", 0.5983, 0.6906, 0.7381], ["Al", 0.9819, 0.0687, 0.7366], ["Y", 0.6947, 0.3038, 0.8465], ["O", 0.5095, 0.2873, 0.6396], ["Y", 0.2587, 0.7703, 0.5604], ["O", 0.9259, 0.0324, 0.6177], ["O", 0.8476, 0.3043, 0.4894], ["Y", 0.1395, 0.5325, 0.527], ["O", 0.4877, 0.8595, 0.8708], ["O", 0.5963, 0.0183, 0.9048], ["N", 0.9107, 0.1768, 0.7675], ["Y", 0.2691, 0.2992, 0.9563], ["O", 0.5406, 0.6397, 0.6768], ["O", 0.2727, 0.1572, 0.7195], ["O", 0.3025, 0.264, 0.8151], ["Al", 0.6055, 0.4138, 0.7741], ["O", 0.8486, 0.7991, 0.6607], ["O", 0.9055, 0.964, 0.7103], ["N", 0.3677, 0.9254, 0.5686], ["N", 0.465, 0.5128, 0.6049], ["Y", 0.0414, 0.7793, 0.733], ["N", 0.2269, 0.2525, 0.4997], ["O", 0.0155, 0.594, 0.7196], ["O", 0.0946, 0.6675, 0.5645], ["Y", 0.0108, 0.6943, 0.6235], ["Y", 0.4764, 0.6927, 0.6202], ["O", 0.6617, 0.7374, 0.8685], ["Al", 0.5672, 0.3716, 0.933], ["O", 0.9575, 0.5823, 0.5004], ["Y", 0.5556, 0.1226, 0.6621], ["Y", 0.7557, 0.9357, 0.4905], ["O", 0.8184, 0.9803, 0.9552], ["O", 0.2841, 0.6777, 0.9024], ["O", 0.2497, 0.4214, 0.5602], ["O", 0.325, 0.5103, 0.679], ["Y", 0.5037, 0.7327, 0.8285], ["O", 0.1159, 0.3746, 0.7038], ["O", 0.527, 0.1309, 0.7257], ["O", 0.7412, 0.3519, 0.7835], ["N", 0.1085, 0.986, 0.7474], ["O", 0.3543, 0.0729, 0.784], ["Y", 0.0841, 0.2603, 0.8097], ["O", 0.7653, 0.9218, 0.8752], ["Y", 0.736, 0.64, 0.6564], ["Y", 0.0449, 0.25, 0.4959], ["Y", 0.956, 0.9025, 0.9148], ["N", 0.2976, 0.7734, 0.8258], ["N", 0.9725, 0.4156, 0.7886], ["Y", 0.4916, 0.4608, 0.6714], ["Al", 0.3006, 0.7735, 0.7707], ["N", 0.1457, 0.1035, 0.8341], ["O", 0.9685, 0.0876, 0.9015], ["Y", 0.0381, 0.0228, 0.5582], ["O", 0.3278, 0.8938, 0.74], ["Al", 0.8827, 0.3262, 0.7625], ["O", 0.932, 0.8229, 0.5782], ["Y", 0.3927, 0.5983, 0.942], ["Y", 0.1999, 0.5228, 0.7216], ["O", 0.7802, 0.7659, 0.498], ["O", 0.1387, 0.8882, 0.5363], ["O", 0.2771, 0.3032, 0.6288], ["Y", 0.9543, 0.4778, 0.8501], ["Y", 0.9848, 0.7652, 0.5213], ["Al", 0.3963, 0.2434, 0.6115], ["O", 0.2944, 0.7039, 0.6212], ["Y", 0.1627, 0.0952, 0.9016], ["Y", 0.565, 0.9613, 0.7571], ["O", 0.3285, 0.2777, 0.8996], ["O", 0.4754, 0.2997, 0.965], ["O", 0.6101, 0.5885, 0.4757], ["O", 0.3411, 0.4399, 0.7579], ["Al", 0.9643, 0.3051, 0.5795], ["O", 0.0172, 0.1357, 0.6887], ["O", 0.1198, 0.6218, 0.9921], ["O", 0.3957, 0.2647, 0.5599], ["Al", 0.3515, 0.968, 0.6206], ["Y", 0.1678, 0.237, 0.6735], ["O", 0.0935, 0.074, 0.4927], ["Y", 0.0652, 0.945, 0.8166], ["N", 0.6982, 0.4467, 0.9511], ["N", 0.8127, 0.3208, 0.5818], ["O", 0.8387, 0.2705, 0.9193], ["Al", 0.5874, 0.8743, 0.6571], ["O", 0.4165, 0.1005, 0.619], ["Y", 0.0464, 0.9684, 0.6629], ["Y", 0.689, 0.2084, 0.7365], ["Y", 0.406, 0.3695, 0.8546], ["Al", 0.0199, 0.7061, 0.835], ["Y", 0.5231, 0.2446, 0.5102], ["Al", 0.8208, 0.4132, 0.9211], ["O", 0.8582, 0.7698, 0.7483], ["Y", 0.3166, 0.8662, 0.8882], ["O", 0.2916, 0.1148, 0.9534], ["O", 0.8856, 0.5747, 0.6325], ["N", 0.6543, 0.8662, 0.7059], ["O", 0.554, 0.5418, 0.7891], ["Y", 0.457, 0.1201, 0.9176], ["Y", 0.635, 0.3609, 0.5969], ["O", 0.2182, 0.7084, 0.733], ["O", 0.6816, 0.1532, 0.4857], ["O", 0.6344, 0.9899, 0.6274], ["O", 0.6813, 0.458, 0.6518], ["Al", 0.822, 0.0897, 0.8017], ["N", 0.5463, 0.6973, 0.9478], ["O", 0.5021, 0.4854, 0.908], ["N", 0.0836, 0.2443, 0.9468], ["O", 0.7203, 0.1748, 0.6757], ["N", 0.0191, 0.3908, 0.5405], ["O", 0.8405, 0.3568, 0.7109], ["O", 0.3235, 0.8886, 0.4738], ["O", 0.7826, 0.1566, 0.8455], ["O", 0.6063, 0.1823, 0.5676], ["O", 0.0075, 0.3007, 0.6299], ["Y", 0.8528, 0.4467, 0.5267], ["N", 0.3913, 0.9066, 0.9552], ["Al", 0.4068, 0.5432, 0.7836], ["O", 0.8918, 0.6424, 0.8218], ["O", 0.8935, 0.9674, 0.8029], ["O", 0.9672, 0.8224, 0.8586], ["Al", 0.2496, 0.6451, 0.851], ["O", 0.3126, 0.6203, 0.5331], ["O", 0.1098, 0.5521, 0.6451], ["Al", 0.6245, 0.8857, 0.884], ["N", 0.4388, 0.877, 0.6531], ["O", 0.0196, 0.3065, 0.8658], ["O", 0.9938, 0.7492, 0.9473], ["N", 0.6173, 0.8136, 0.7899], ["Y", 0.2743, 0.0272, 0.5205], ["Y", 0.2648, 0.5083, 0.6198], ["O", 0.9563, 0.1764, 0.55], ["N", 0.7369, 0.5746, 0.7206], ["O", 0.7226, 0.9839, 0.5494], ["Y", 0.4243, 0.4807, 0.5413], ["Al", 0.8072, 0.8555, 0.7087], ["O", 0.1869, 0.1387, 0.5665], ["O", 0.3519, 0.5429, 0.8333], ["O", 0.5354, 0.3246, 0.8087], ["N", 0.5896, 0.3695, 0.7236], ["O", 0.2573, 0.4809, 0.9579], ["Al", 0.9744, 0.2329, 0.908], ["O", 0.6452, 0.7747, 0.6207]]}, "structure_after_r2scan": {"lattice_angstrom": [[12.272, 0.0, 0.0], [0.0, 12.272, 0.0], [0.0, 0.0, 33.96]], "sites_fractional": [["Ga", 0.0211, 0.9916, 0.4564], ["Ga", 0.2928, 0.329, 0.4593], ["Ga", 0.0275, 0.5763, 0.4486], ["Ga", 0.2483, 0.7579, 0.4484], ["Ga", 0.4425, 0.9715, 0.4553], ["Ga", 0.7557, 0.2379, 0.4492], ["Ga", 0.5176, 0.4849, 0.451], ["Ga", 0.7096, 0.6848, 0.4574], ["Sb", 0.1303, 0.4008, 0.411], ["Sb", 0.361, 0.1358, 0.4111], ["Sb", 0.1247, 0.8765, 0.403], ["Sb", 0.3812, 0.6217, 0.4104], ["Sb", 0.635, 0.3654, 0.4033], ["Sb", 0.8864, 0.1136, 0.408], ["Sb", 0.6094, 0.8672, 0.4154], ["Sb", 0.8634, 0.6343, 0.4038], ["Ga", 0.0069, 0.2574, 0.364], ["Ga", 0.2537, 0.0078, 0.3615], ["Ga", 0.9971, 0.7529, 0.3597], ["Ga", 0.2558, 0.5085, 0.3614], ["Ga", 0.4966, 0.2422, 0.3626], ["Ga", 0.7447, 0.9937, 0.3644], ["Ga", 0.4954, 0.7464, 0.3628], ["Ga", 0.7517, 0.4962, 0.3597], ["Sb", 0.125, 0.125, 0.3162], ["Sb", 0.375, 0.375, 0.3162], ["Sb", 0.125, 0.625, 0.3162], ["Sb", 0.375, 0.875, 0.3162], ["Sb", 0.625, 0.125, 0.3162], ["Sb", 0.875, 0.375, 0.3162], ["Sb", 0.625, 0.625, 0.3162], ["Sb", 0.875, 0.875, 0.3162], ["Ga", 0.0, 0.0, 0.271], ["Ga", 0.25, 0.25, 0.271], ["Ga", 0.0, 0.5, 0.271], ["Ga", 0.25, 0.75, 0.271], ["Ga", 0.5, 0.0, 0.271], ["Ga", 0.75, 0.25, 0.271], ["Ga", 0.5, 0.5, 0.271], ["Ga", 0.75, 0.75, 0.271], ["Sb", 0.125, 0.375, 0.2259], ["Sb", 0.375, 0.125, 0.2259], ["Sb", 0.125, 0.875, 0.2259], ["Sb", 0.375, 0.625, 0.2259], ["Sb", 0.625, 0.375, 0.2259], ["Sb", 0.875, 0.125, 0.2259], ["Sb", 0.625, 0.875, 0.2259], ["Sb", 0.875, 0.625, 0.2259], ["Ga", 0.0, 0.25, 0.1807], ["Ga", 0.25, 0.0, 0.1807], ["Ga", 0.0, 0.75, 0.1807], ["Ga", 0.25, 0.5, 0.1807], ["Ga", 0.5, 0.25, 0.1807], ["Ga", 0.75, 0.0, 0.1807], ["Ga", 0.5, 0.75, 0.1807], ["Ga", 0.75, 0.5, 0.1807], ["Sb", 0.125, 0.125, 0.1355], ["Sb", 0.375, 0.375, 0.1355], ["Sb", 0.125, 0.625, 0.1355], ["Sb", 0.375, 0.875, 0.1355], ["Sb", 0.625, 0.125, 0.1355], ["Sb", 0.875, 0.375, 0.1355], ["Sb", 0.625, 0.625, 0.1355], ["Sb", 0.875, 0.875, 0.1355], ["Ga", 0.0035, 0.9992, 0.0868], ["Ga", 0.2558, 0.2431, 0.092], ["Ga", 0.993, 0.5014, 0.0899], ["Ga", 0.2484, 0.754, 0.0875], ["Ga", 0.5081, 0.9914, 0.0907], ["Ga", 0.7609, 0.2438, 0.0919], ["Ga", 0.4899, 0.5091, 0.0911], ["Ga", 0.7467, 0.7493, 0.0874], ["Sb", 0.1235, 0.3644, 0.0493], ["Sb", 0.3799, 0.113, 0.0478], ["Sb", 0.1356, 0.8853, 0.0373], ["Sb", 0.3859, 0.6413, 0.0418], ["Sb", 0.618, 0.3651, 0.0545], ["Sb", 0.8752, 0.1257, 0.0404], ["Sb", 0.6221, 0.8726, 0.0396], ["Sb", 0.8643, 0.6168, 0.0401], ["Ga", 0.0237, 0.2341, 0.9977], ["Ga", 0.3069, 0.9839, 0.9893], ["Ga", 0.0229, 0.7257, 0.0027], ["Ga", 0.2265, 0.5214, 0.0134], ["Ga", 0.5358, 0.215, 0.0086], ["Ga", 0.7305, 0.0167, 0.9952], ["Ga", 0.5001, 0.8043, 0.9767], ["Ga", 0.7249, 0.4746, 0.0035], ["O", 0.5673, 0.2587, 0.8948], ["N", 0.4285, 0.3805, 0.4768], ["Y", 0.2798, 0.7894, 0.6797], ["O", 0.9373, 0.9281, 0.4983], ["Al", 0.2622, 0.0074, 0.7481], ["O", 0.1549, 0.9204, 0.9099], ["O", 0.9414, 0.4727, 0.9233], ["Al", 0.239, 0.266, 0.5509], ["Y", 0.7966, 0.8016, 0.8186], ["Y", 0.7938, 0.8798, 0.6065], ["O", 0.0926, 0.7811, 0.6701], ["O", 0.2251, 0.948, 0.6449], ["O", 0.1307, 0.6768, 0.4729], ["Y", 0.9774, 0.4428, 0.6721], ["Y", 0.5402, 0.9992, 0.5671], ["O", 0.458, 0.044, 0.5054], ["Y", 0.7659, 0.1692, 0.5415], ["Y", 0.4002, 0.2292, 0.7593], ["O", 0.3495, 0.0494, 0.8754], ["Al", 0.2983, 0.1011, 0.8294], ["O", 0.6998, 0.0473, 0.7761], ["Y", 0.0852, 0.5787, 0.9309], ["Y", 0.7729, 0.0652, 0.9037], ["O", 0.5862, 0.3808, 0.5356], ["N", 0.1054, 0.5881, 0.8626], ["O", 0.066, 0.7508, 0.7955], ["Al", 0.714, 0.417, 0.7034], ["Y", 0.6544, 0.5919, 0.9127], ["O", 0.772, 0.4307, 0.8738], ["Y", 0.882, 0.1603, 0.6552], ["Y", 0.883, 0.5669, 0.7625], ["O", 0.6189, 0.1184, 0.9787], ["O", 0.4167, 0.6628, 0.7679], ["Y", 0.5979, 0.6704, 0.7391], ["Al", 0.9864, 0.0471, 0.7381], ["Y", 0.6932, 0.2873, 0.8475], ["O", 0.5062, 0.268, 0.6385], ["Y", 0.2565, 0.7458, 0.562], ["O", 0.9296, 0.0143, 0.6183], ["O", 0.847, 0.2985, 0.4879], ["Y", 0.1373, 0.5038, 0.5273], ["O", 0.4896, 0.8502, 0.8697], ["O", 0.6071, 0.992, 0.9111], ["N", 0.9169, 0.1598, 0.7683], ["Y", 0.2701, 0.2903, 0.9587], ["O", 0.5392, 0.6203, 0.6781], ["O", 0.2741, 0.1406, 0.7226], ["O", 0.3102, 0.2442, 0.8168], ["Al", 0.6051, 0.3949, 0.7751], ["O", 0.8508, 0.7836, 0.6607], ["O", 0.9056, 0.9498, 0.7099], ["N", 0.3713, 0.8991, 0.5692], ["N", 0.4641, 0.4953, 0.6062], ["Y", 0.0429, 0.7605, 0.7339], ["N", 0.1996, 0.3045, 0.5003], ["O", 0.0161, 0.5764, 0.7222], ["O", 0.0945, 0.6507, 0.5646], ["Y", 0.0095, 0.6767, 0.6238], ["Y", 0.4773, 0.6747, 0.6211], ["O", 0.6609, 0.7234, 0.8712], ["Al", 0.5664, 0.3566, 0.9338], ["O", 0.9626, 0.568, 0.4988], ["Y", 0.5546, 0.1058, 0.6619], ["Y", 0.7647, 0.9204, 0.4908], ["O", 0.8212, 0.9676, 0.9555], ["O", 0.2926, 0.6698, 0.9033], ["O", 0.2417, 0.4065, 0.5676], ["O", 0.3232, 0.4892, 0.6823], ["Y", 0.5045, 0.7168, 0.8299], ["O", 0.1134, 0.3592, 0.7056], ["O", 0.5283, 0.1112, 0.726], ["O", 0.7402, 0.3313, 0.7844], ["N", 0.1132, 0.9642, 0.7486], ["O", 0.3598, 0.0534, 0.7859], ["Y", 0.0786, 0.2383, 0.8113], ["O", 0.7576, 0.9143, 0.8673], ["Y", 0.7353, 0.6232, 0.6582], ["Y", 0.0318, 0.2435, 0.4976], ["Y", 0.9782, 0.8903, 0.9192], ["N", 0.2936, 0.7626, 0.827], ["N", 0.9693, 0.3996, 0.7907], ["Y", 0.4897, 0.4406, 0.6722], ["Al", 0.3023, 0.7576, 0.7721], ["N", 0.1511, 0.0846, 0.8351], ["O", 0.9725, 0.0731, 0.9024], ["Y", 0.034, 0.0115, 0.5553], ["O", 0.3332, 0.8766, 0.7414], ["Al", 0.8817, 0.3089, 0.7637], ["O", 0.9328, 0.8071, 0.5776], ["Y", 0.3945, 0.5826, 0.9424], ["Y", 0.1984, 0.5049, 0.7251], ["O", 0.7878, 0.7525, 0.4973], ["O", 0.1422, 0.8736, 0.5372], ["O", 0.2781, 0.2789, 0.6325], ["Y", 0.9558, 0.4616, 0.8521], ["Y", 0.9923, 0.7491, 0.5209], ["Al", 0.3921, 0.2226, 0.6104], ["O", 0.2947, 0.6843, 0.623], ["Y", 0.172, 0.0923, 0.903], ["Y", 0.5672, 0.941, 0.7569], ["O", 0.3065, 0.2766, 0.9003], ["O", 0.4708, 0.2939, 0.9664], ["O", 0.6194, 0.5784, 0.4746], ["O", 0.3398, 0.4232, 0.7616], ["Al", 0.9484, 0.2956, 0.5812], ["O", 0.0256, 0.1141, 0.6903], ["O", 0.1201, 0.6122, 0.9951], ["O", 0.3855, 0.2504, 0.5584], ["Al", 0.3557, 0.9455, 0.6209], ["Y", 0.1712, 0.2201, 0.6776], ["O", 0.0985, 0.0723, 0.4915], ["Y", 0.0709, 0.9256, 0.817], ["N", 0.6978, 0.4297, 0.9523], ["N", 0.7997, 0.3179, 0.5777], ["O", 0.8384, 0.2519, 0.9203], ["Al", 0.5893, 0.8567, 0.6571], ["O", 0.4179, 0.0796, 0.6168], ["Y", 0.0506, 0.9485, 0.6621], ["Y", 0.6884, 0.1892, 0.7368], ["Y", 0.4036, 0.3516, 0.8569], ["Al", 0.0192, 0.6916, 0.8389], ["Y", 0.518, 0.2321, 0.5089], ["Al", 0.8198, 0.3948, 0.9223], ["O", 0.8584, 0.7544, 0.7486], ["Y", 0.3202, 0.8564, 0.8893], ["O", 0.2957, 0.1061, 0.9557], ["O", 0.8841, 0.5592, 0.6344], ["N", 0.6562, 0.8455, 0.7058], ["O", 0.555, 0.5231, 0.7901], ["Y", 0.4691, 0.0908, 0.9246], ["Y", 0.6272, 0.3507, 0.5966], ["O", 0.219, 0.6923, 0.7349], ["O", 0.6754, 0.1529, 0.4845], ["O", 0.6347, 0.9719, 0.6272], ["O", 0.6794, 0.4403, 0.6533], ["Al", 0.8254, 0.0716, 0.8011], ["N", 0.547, 0.681, 0.9506], ["O", 0.5052, 0.4724, 0.9087], ["N", 0.0844, 0.2328, 0.9489], ["O", 0.7192, 0.1547, 0.676], ["N", 0.0073, 0.3815, 0.5436], ["O", 0.838, 0.3353, 0.7123], ["O", 0.326, 0.8769, 0.4725], ["O", 0.7861, 0.1434, 0.8439], ["O", 0.6004, 0.1687, 0.5668], ["O", 0.9905, 0.2863, 0.6315], ["Y", 0.8462, 0.4401, 0.526], ["N", 0.4002, 0.9045, 0.9564], ["Al", 0.4078, 0.5267, 0.7862], ["O", 0.8911, 0.6282, 0.8257], ["O", 0.9008, 0.9514, 0.8016], ["O", 0.9766, 0.8129, 0.8624], ["Al", 0.2508, 0.6339, 0.8532], ["O", 0.3095, 0.6, 0.5333], ["O", 0.1058, 0.5368, 0.6471], ["Al", 0.6265, 0.8699, 0.8831], ["N", 0.4408, 0.8579, 0.6543], ["O", 0.0206, 0.2889, 0.8675], ["O", 0.9982, 0.7321, 0.9487], ["N", 0.6189, 0.7931, 0.7903], ["Y", 0.2786, 0.9959, 0.5234], ["Y", 0.2619, 0.4941, 0.6235], ["O", 0.9473, 0.1646, 0.5517], ["N", 0.7391, 0.5552, 0.7224], ["O", 0.723, 0.9703, 0.5486], ["Y", 0.415, 0.4598, 0.5432], ["Al", 0.8089, 0.8393, 0.7087], ["O", 0.1857, 0.1294, 0.5603], ["O", 0.3554, 0.5318, 0.8361], ["O", 0.5353, 0.3068, 0.8096], ["N", 0.5875, 0.3509, 0.7246], ["O", 0.255, 0.4737, 0.9601], ["Al", 0.9754, 0.2177, 0.9101], ["O", 0.6465, 0.7559, 0.6213]]}, "definitions": "The barrier for holes is the channel's valence edge less the insulator's, and that for electrons is the insulator's conduction edge less the channel's. By our own rule, the glass's valence edge passes over one filled level for every 20 anions, which in oxides usually puts it 0.2 to 0.7 eV under the highest, and with nitrogen can put it further. Its conduction edge passes over up to as many empty levels that are spread over fewer than ten atoms.", "run_times": ["r²SCAN and HSE06 on the channel's crystal in our DFT code (8 atoms): 64 s on 16 vCPUs (AMD EPYC).", "melt, quench and vibrations of the glass with PET-MAD, 6 runs (104 atoms): 1,314 to 2,002 s each on 4 vCPUs (AMD EPYC, Intel Xeon).", "r²SCAN relaxation of the glass in our DFT code, 6 runs (104 atoms): 103 to 409 s each on 16 vCPUs (AMD EPYC, Intel Xeon).", "levels of the glass in our DFT code, once with HSE06 and twice with dielectric-dependent PBE0, 6 runs (104 atoms): 169 to 601 s each on 16 vCPUs (AMD EPYC, Intel Xeon).", "melt and quench of the insulator on the channel with PET-MAD, 10 runs (262 atoms): 1,198 to 1,635 s each on 16 vCPUs (AMD EPYC).", "r²SCAN relaxation of the stack in our DFT code, 10 runs (262 atoms): 307 to 799 s each on 16 vCPUs (AMD EPYC, Intel Xeon)."]}